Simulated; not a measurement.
{"pair": "He–Au", "atomic_numbers": [2, 79], "series": ["Short-range repulsion between He and another atom", "Short-range repulsion between Au and another atom"], "about": "The energy of two neutral atoms as they're pushed together, over that of the separate atoms in the same method. It sets how an ion scatters and slows in plasma etching, sputtering and implantation. Each value is that of the lowest electronic state found with the nuclei at rest. A real collision can be too fast to stay in that state, and can eject electrons, and in a solid the neighbours change the last few eV.", "method": "All-electron calculations in PySCF, spin-unrestricted, with scalar relativity (spin-free X2C), Gaussian nuclei, density fitting and no spin–orbit coupling. The basis is Dyall's uncontracted all-electron triple-zeta one, to which we added even-tempered diffuse functions, and d and f functions in its gaps. It has no counterpoise correction. Of the functionals, r²SCAN is the main one, and only ωB97M-V has a term for dispersion.", "search": "At each distance r²SCAN searched the spins and the numbers of filled σ, π, δ and φ orbitals, in the like double-zeta basis, with real orbitals and the symmetry C2v. It moved one electron at a time, tried the neighbouring distances' configurations and orbitals, and tried opposite spins on the two atoms. The other methods ranked up to twelve of its configurations within 2 eV of its lowest, in that basis. Its own lowest few and each of theirs were then run in the triple-zeta basis, where each method gives its lowest. They all start from r²SCAN's orbitals, so they can miss a state that it puts higher or lacks, as where Hartree–Fock would part the two spins further, or slide into another of the same symmetry. No solution's stability was tested, so one may be a saddle point, and too high. For each free atom, up to eight within 2 eV were run in every method. A d-block atom was also run from every high-spin filling of its s and d orbitals, and of their hybrids. Under about 100 eV, Hartree–Fock then made a like search of its own for the pair, and gives the lower of its two results. MP2 and CCSD(T) weren't run on that search's states.", "correlated_methods": "CCSD(T) is unrestricted MP2 in the triple-zeta basis, plus the difference between CCSD(T) and MP2 in the double-zeta one, without its highest empty orbitals. For the pair it's the lowest over the configurations that are lowest in r²SCAN, ωB97M-V or MP2. A run with an amplitude over 0.6 has broken down, and isn't counted, for the pair or for an atom. CCSD(T) also needs the same Hartree–Fock determinant in both bases. So under 100 eV it isn't given where a jump in the difference between their MP2 correlation energies suggests otherwise, as at about 0.2% of points. MP2 and CCSD(T) correlate the outer 35 of the 81 electrons, and are given only at distances where a gap still lies between those and the rest. In MP2 tests of four heavy pairs that freeze shallow shells, that raised the repulsion by up to 4% at 20 to 110 eV, and by up to 16% at a few eV.", "formulas": "ZBL, Kr–C and Molière aren't calculations of this pair. They're the general screened Coulomb formulas that simulators of sputtering and implantation use, with the last two on Firsov's screening length, as in SDTrimSP's manual (Mutzke et al., report IPP 2019-02).", "numerical_checks": "A sample of 89 pairs was searched again, about twice as widely. Atoms with open d shells are the hardest to search, and there is one such atom in 39 of those pairs, and two in 14. Of the sample's 1845 distances, the second search was over 0.05 eV lower at 5 (at worst by 0.08 eV, for Mg–La at 2.2 Å, or 4% of its energy of 2.11 eV), and the first at 4 (at worst by 0.12 eV, for Br–Zr at 2 Å, or 7.1% of its energy of -1.67 eV). At 24 test geometries of 12 pairs, a much finer grid, exact integrals on the same density, and dropping fewer nearly dependent functions each moved r²SCAN's repulsion by at most 0.004 eV, and at most 0.7%.", "lab_check": "This sort of pair hasn't been checked against measurements, which we have only for pairs of noble gases. Pairs of noble gases missed our check against 26 curves of 14 pairs, which were fitted to the scattering of fast beams between 1954 and 1974, and mostly come from one review (Leonas, Sov. Phys. Usp. 15, 266 (1973)). At the middles of those curves, from 0.4 to 78 eV, r²SCAN's closest approach is off by a mean 5.4% (the mark was 5%, the signed mean is +3.7% and the worst 13%), CCSD(T)'s by 5.4% and the ZBL formula's by 9.7%. In its changes between pairs, of a mean 0.61 Å, r²SCAN is off by 21% (the mark was a third), with the right sign in 219 of the 222 over 0.1 Å.", "free_atoms_in_r²SCAN": {"He": {"spin": 0, "highest_filled_level_eV": -16.54}, "Au": {"spin": 1, "highest_filled_level_eV": -6.33}}, "energies_eV": [{"distance_Å": 0.1, "r²SCAN": 9630.1, "LDA": 9628.6, "PBE0": 9629.0, "ωB97M-V": 9629.4, "Hartree–Fock": 9628.4, "MP2": 9627.7, "CCSD(T)": 9627.8, "ZBL": 10675.2, "Kr–C": 10042.3, "Molière": 9607.0}, {"distance_Å": 0.125, "r²SCAN": 6560.7, "LDA": 6559.0, "PBE0": 6559.6, "ωB97M-V": 6560.1, "Hartree–Fock": 6559.0, "MP2": 6558.4, "CCSD(T)": 6558.5, "ZBL": 7362.7, "Kr–C": 6845.2, "Molière": 6560.3}, {"distance_Å": 0.15, "r²SCAN": 4667.1, "LDA": 4666.0, "PBE0": 4666.3, "ωB97M-V": 4666.6, "Hartree–Fock": 4665.3, "MP2": 4664.6, "CCSD(T)": 4664.7, "ZBL": 5332.0, "Kr–C": 4915.2, "Molière": 4721.9}, {"distance_Å": 0.2, "r²SCAN": 2583.7, "LDA": 2583.4, "PBE0": 2583.5, "ωB97M-V": 2583.6, "Hartree–Fock": 2582.1, "MP2": 2581.2, "CCSD(T)": 2581.3, "ZBL": 3073.4, "Kr–C": 2805.5, "Molière": 2724.6}, {"distance_Å": 0.25, "r²SCAN": 1582.4, "LDA": 1581.9, "PBE0": 1582.3, "ωB97M-V": 1582.6, "Hartree–Fock": 1581.5, "MP2": 1580.1, "CCSD(T)": 1580.3, "ZBL": 1923.4, "Kr–C": 1747.8, "Molière": 1734.1}, {"distance_Å": 0.3, "r²SCAN": 1042.8, "LDA": 1041.9, "PBE0": 1042.9, "ωB97M-V": 1043.2, "Hartree–Fock": 1042.9, "MP2": 1041.0, "CCSD(T)": 1041.3, "ZBL": 1272.1, "Kr–C": 1152.2, "Molière": 1178.6}, {"distance_Å": 0.35, "r²SCAN": 717.5, "LDA": 716.3, "PBE0": 717.6, "ωB97M-V": 717.9, "Hartree–Fock": 718.2, "MP2": 715.9, "CCSD(T)": 716.3, "ZBL": 876.3, "Kr–C": 790.6, "Molière": 838.6}, {"distance_Å": 0.4, "r²SCAN": 505.9, "LDA": 504.8, "PBE0": 506.0, "ωB97M-V": 506.3, "Hartree–Fock": 506.8, "MP2": 504.5, "CCSD(T)": 504.9, "ZBL": 623.2, "Kr–C": 559.2, "Molière": 616.5}, {"distance_Å": 0.45, "r²SCAN": 363.2, "LDA": 362.2, "PBE0": 363.4, "ωB97M-V": 363.5, "Hartree–Fock": 364.0, "MP2": 361.9, "CCSD(T)": 362.3, "ZBL": 454.8, "Kr–C": 405.3, "Molière": 464.1}, {"distance_Å": 0.5, "r²SCAN": 265.0, "LDA": 264.1, "PBE0": 265.2, "ωB97M-V": 265.4, "Hartree–Fock": 265.8, "MP2": 263.9, "CCSD(T)": 264.3, "ZBL": 338.9, "Kr–C": 299.7, "Molière": 355.6}, {"distance_Å": 0.6, "r²SCAN": 147.5, "LDA": 146.6, "PBE0": 147.7, "ωB97M-V": 147.9, "Hartree–Fock": 148.3, "MP2": 146.7, "CCSD(T)": 147.0, "ZBL": 198.0, "Kr–C": 172.0, "Molière": 216.7}, {"distance_Å": 0.7, "r²SCAN": 86.13, "LDA": 85.13, "PBE0": 86.29, "ωB97M-V": 86.55, "Hartree–Fock": 87.11, "MP2": 85.6, "CCSD(T)": 85.86, "ZBL": 121.8, "Kr–C": 103.9, "Molière": 136.6}, {"distance_Å": 0.8, "r²SCAN": 51.8, "LDA": 50.79, "PBE0": 51.98, "ωB97M-V": 52.27, "Hartree–Fock": 52.95, "MP2": 51.49, "CCSD(T)": 51.74, "ZBL": 77.89, "Kr–C": 65.21, "Molière": 88.13}, {"distance_Å": 0.9, "r²SCAN": 31.65, "LDA": 30.67, "PBE0": 31.84, "ωB97M-V": 32.13, "Hartree–Fock": 32.84, "MP2": 31.46, "CCSD(T)": 31.69, "ZBL": 51.29, "Kr–C": 42.17, "Molière": 57.81}, {"distance_Å": 1.0, "r²SCAN": 19.49, "LDA": 18.58, "PBE0": 19.68, "ωB97M-V": 19.94, "Hartree–Fock": 20.62, "MP2": 19.35, "CCSD(T)": 19.56, "ZBL": 34.58, "Kr–C": 27.9, "Molière": 38.41}, {"distance_Å": 1.1, "r²SCAN": 12.06, "LDA": 11.26, "PBE0": 12.26, "ωB97M-V": 12.48, "Hartree–Fock": 13.1, "MP2": 11.98, "CCSD(T)": 12.14, "ZBL": 23.78, "Kr–C": 18.79, "Molière": 25.78}, {"distance_Å": 1.2, "r²SCAN": 7.529, "LDA": 6.83, "PBE0": 7.733, "ωB97M-V": 7.908, "Hartree–Fock": 8.469, "MP2": 7.499, "CCSD(T)": 7.622, "ZBL": 16.64, "Kr–C": 12.83, "Molière": 17.45}, {"distance_Å": 1.3, "r²SCAN": 4.772, "LDA": 4.163, "PBE0": 4.972, "ωB97M-V": 5.108, "Hartree–Fock": 5.615, "MP2": 4.797, "CCSD(T)": 4.877, "ZBL": 11.81, "Kr–C": 8.86, "Molière": 11.9}, {"distance_Å": 1.4, "r²SCAN": 3.096, "LDA": 2.565, "PBE0": 3.285, "ωB97M-V": 3.387, "Hartree–Fock": 3.846, "MP2": 3.17, "CCSD(T)": 3.212, "ZBL": 8.506, "Kr–C": 6.171, "Molière": 8.158}, {"distance_Å": 1.5, "r²SCAN": 2.071, "LDA": 1.608, "PBE0": 2.243, "ωB97M-V": 2.315, "Hartree–Fock": 2.73, "MP2": 2.184, "CCSD(T)": 2.194, "ZBL": 6.202, "Kr–C": 4.329, "Molière": 5.623}, {"distance_Å": 1.6, "r²SCAN": 1.433, "LDA": 1.03, "PBE0": 1.585, "ωB97M-V": 1.632, "Hartree–Fock": 2.003, "MP2": 1.572, "CCSD(T)": 1.559, "ZBL": 4.575, "Kr–C": 3.054, "Molière": 3.893}, {"distance_Å": 1.8, "r²SCAN": 0.753, "LDA": 0.449, "PBE0": 0.86, "ωB97M-V": 0.872, "Hartree–Fock": 1.156, "MP2": 0.894, "CCSD(T)": 0.865, "ZBL": 2.57, "Kr–C": 1.542, "Molière": 1.887}, {"distance_Å": 2.0, "r²SCAN": 0.427, "LDA": 0.2, "PBE0": 0.493, "ωB97M-V": 0.489, "Hartree–Fock": 0.698, "MP2": 0.529, "CCSD(T)": 0.508, "ZBL": 1.499, "Kr–C": 0.79, "Molière": 0.926}, {"distance_Å": 2.2, "r²SCAN": 0.245, "LDA": 0.079, "PBE0": 0.283, "ωB97M-V": 0.274, "Hartree–Fock": 0.426, "MP2": 0.306, "CCSD(T)": 0.296, "ZBL": 0.902, "Kr–C": 0.409, "Molière": 0.459}, {"distance_Å": 2.4, "r²SCAN": 0.137, "LDA": 0.018, "PBE0": 0.159, "ωB97M-V": 0.149, "Hartree–Fock": 0.259, "MP2": 0.169, "CCSD(T)": 0.165, "ZBL": 0.557, "Kr–C": 0.214, "Molière": 0.23}, {"distance_Å": 2.6, "r²SCAN": 0.074, "LDA": -0.012, "PBE0": 0.085, "ωB97M-V": 0.078, "Hartree–Fock": 0.157, "MP2": 0.087, "CCSD(T)": 0.087, "ZBL": 0.352, "Kr–C": 0.112, "Molière": 0.116}, {"distance_Å": 2.8, "r²SCAN": 0.038, "LDA": -0.024, "PBE0": 0.043, "ωB97M-V": 0.038, "Hartree–Fock": 0.094, "MP2": 0.041, "CCSD(T)": 0.041, "ZBL": 0.226, "Kr–C": 0.06, "Molière": 0.059}], "closest_approach": {"about": "The turning point of a head-on collision with that energy in the centre-of-mass frame, by interpolating each method's energies.", "values": [{"energy_eV": 1, "distance_Å": {"r²SCAN": 1.708, "LDA": 1.607, "PBE0": 1.748, "ωB97M-V": 1.755, "Hartree–Fock": 1.856, "MP2": 1.759, "CCSD(T)": 1.748, "ZBL": 2.158, "Kr–C": 1.929, "Molière": 1.978}, "formulas'_errors_in_%_of_r²SCAN's_distance": {"ZBL": 26.4, "Kr–C": 12.9, "Molière": 15.8}, "of_the_methods_but_Hartree–Fock": {"spread_in_%_of_r²SCAN's_distance": 8.9, "against_ZBL": "all stop the atoms closer together"}}, {"energy_eV": 3, "distance_Å": {"r²SCAN": 1.408, "LDA": 1.367, "PBE0": 1.423, "ωB97M-V": 1.431, "Hartree–Fock": 1.471, "MP2": 1.414, "CCSD(T)": 1.417, "ZBL": 1.745, "Kr–C": 1.605, "Molière": 1.671}, "formulas'_errors_in_%_of_r²SCAN's_distance": {"ZBL": 24.0, "Kr–C": 14.0, "Molière": 18.7}, "of_the_methods_but_Hartree–Fock": {"spread_in_%_of_r²SCAN's_distance": 4.5, "against_ZBL": "all stop the atoms closer together"}}, {"energy_eV": 10, "distance_Å": {"r²SCAN": 1.139, "LDA": 1.124, "PBE0": 1.144, "ωB97M-V": 1.148, "Hartree–Fock": 1.161, "MP2": 1.138, "CCSD(T)": 1.141, "ZBL": 1.35, "Kr–C": 1.267, "Molière": 1.346}, "formulas'_errors_in_%_of_r²SCAN's_distance": {"ZBL": 18.5, "Kr–C": 11.2, "Molière": 18.1}, "of_the_methods_but_Hartree–Fock": {"spread_in_%_of_r²SCAN's_distance": 2.1, "against_ZBL": "all stop the atoms closer together"}}, {"energy_eV": 30, "distance_Å": {"r²SCAN": 0.911, "LDA": 0.904, "PBE0": 0.912, "ωB97M-V": 0.914, "Hartree–Fock": 0.919, "MP2": 0.91, "CCSD(T)": 0.911, "ZBL": 1.037, "Kr–C": 0.982, "Molière": 1.062}, "formulas'_errors_in_%_of_r²SCAN's_distance": {"ZBL": 13.9, "Kr–C": 7.8, "Molière": 16.5}, "of_the_methods_but_Hartree–Fock": {"spread_in_%_of_r²SCAN's_distance": 1.1, "against_ZBL": "all stop the atoms closer together"}}, {"energy_eV": 100, "distance_Å": {"r²SCAN": 0.672, "LDA": 0.67, "PBE0": 0.672, "ωB97M-V": 0.672, "Hartree–Fock": 0.673, "MP2": 0.67, "CCSD(T)": 0.671, "ZBL": 0.743, "Kr–C": 0.708, "Molière": 0.771}, "formulas'_errors_in_%_of_r²SCAN's_distance": {"ZBL": 10.7, "Kr–C": 5.4, "Molière": 14.8}, "of_the_methods_but_Hartree–Fock": {"spread_in_%_of_r²SCAN's_distance": 0.4, "against_ZBL": "all stop the atoms closer together"}}, {"energy_eV": 300, "distance_Å": {"r²SCAN": 0.4801, "LDA": 0.4796, "PBE0": 0.4802, "ωB97M-V": 0.4803, "Hartree–Fock": 0.4805, "MP2": 0.4794, "CCSD(T)": 0.4796, "ZBL": 0.522, "Kr–C": 0.4998, "Molière": 0.533}, "formulas'_errors_in_%_of_r²SCAN's_distance": {"ZBL": 8.7, "Kr–C": 4.1, "Molière": 11.1}, "of_the_methods_but_Hartree–Fock": {"spread_in_%_of_r²SCAN's_distance": 0.2, "against_ZBL": "all stop the atoms closer together"}}, {"energy_eV": 1000, "distance_Å": {"r²SCAN": 0.3054, "LDA": 0.3053, "PBE0": 0.3054, "ωB97M-V": 0.3054, "Hartree–Fock": 0.3054, "MP2": 0.3051, "CCSD(T)": 0.3052, "ZBL": 0.3317, "Kr–C": 0.3183, "Molière": 0.3234}, "formulas'_errors_in_%_of_r²SCAN's_distance": {"ZBL": 8.6, "Kr–C": 4.2, "Molière": 5.9}, "of_the_methods_but_Hartree–Fock": {"spread_in_%_of_r²SCAN's_distance": 0.1, "against_ZBL": "all stop the atoms closer together"}}, {"energy_eV": 3000, "distance_Å": {"r²SCAN": 0.1864, "LDA": 0.1864, "PBE0": 0.1864, "ωB97M-V": 0.1864, "Hartree–Fock": 0.1863, "MP2": 0.1863, "CCSD(T)": 0.1863, "ZBL": 0.2024, "Kr–C": 0.1935, "Molière": 0.1904}, "formulas'_errors_in_%_of_r²SCAN's_distance": {"ZBL": 8.6, "Kr–C": 3.8, "Molière": 2.2}, "of_the_methods_but_Hartree–Fock": {"spread_in_%_of_r²SCAN's_distance": 0.0, "against_ZBL": "all stop the atoms closer together"}}]}, "momentum_transfer_cross_section": {"about": "The classical scattering integral of 1 − cos θ over the impact area, at that energy in the centre-of-mass frame, by our own quadrature. A calculated curve counts only where it's positive, so the pair's attraction is left out. The nuclear stopping is the energy that the moving atom loses to one at rest, integrated over the impact area, and so is that area times half its loss in a head-on collision. It's for the elements' mean masses, and leaves out electronic stopping.", "values": [{"energy_eV": 100, "area_Å²": {"r²SCAN": 1.73, "LDA": 1.72, "PBE0": 1.73, "ωB97M-V": 1.74, "Hartree–Fock": 1.74, "MP2": 1.73, "CCSD(T)": 1.73, "ZBL": 2.16, "Kr–C": 1.95, "Molière": 2.31}, "formulas'_errors_in_%_of_r²SCAN's_area": {"ZBL": 24.6, "Kr–C": 12.7, "Molière": 33.6}, "nuclear_stopping": {"He on Au": {"energy_in_the_laboratory_eV": 102, "eV_Å²": {"r²SCAN": 6.9, "ZBL": 8.6}}, "Au on He": {"energy_in_the_laboratory_eV": 5021, "eV_Å²": {"r²SCAN": 340.0, "ZBL": 423.0}}}}, {"energy_eV": 300, "area_Å²": {"r²SCAN": 0.928, "LDA": 0.926, "PBE0": 0.928, "ωB97M-V": 0.929, "Hartree–Fock": 0.93, "MP2": 0.925, "CCSD(T)": 0.926, "ZBL": 1.11, "Kr–C": 1.01, "Molière": 1.19}, "formulas'_errors_in_%_of_r²SCAN's_area": {"ZBL": 19.7, "Kr–C": 9.4, "Molière": 27.8}, "nuclear_stopping": {"He on Au": {"energy_in_the_laboratory_eV": 306, "eV_Å²": {"r²SCAN": 11.1, "ZBL": 13.3}}, "Au on He": {"energy_in_the_laboratory_eV": 15063, "eV_Å²": {"r²SCAN": 546.0, "ZBL": 653.0}}}}, {"energy_eV": 1000, "area_Å²": {"r²SCAN": 0.408, "LDA": 0.407, "PBE0": 0.408, "ωB97M-V": 0.408, "Hartree–Fock": 0.408, "MP2": 0.407, "CCSD(T)": 0.407, "ZBL": 0.477, "Kr–C": 0.44, "Molière": 0.477}, "formulas'_errors_in_%_of_r²SCAN's_area": {"ZBL": 17.1, "Kr–C": 7.9, "Molière": 17.0}, "nuclear_stopping": {"He on Au": {"energy_in_the_laboratory_eV": 1020, "eV_Å²": {"r²SCAN": 16.2, "ZBL": 19.0}}, "Au on He": {"energy_in_the_laboratory_eV": 50210, "eV_Å²": {"r²SCAN": 799.0, "ZBL": 936.0}}}}, {"energy_eV": 3000, "area_Å²": {"r²SCAN": 0.163, "LDA": 0.163, "PBE0": 0.163, "ωB97M-V": 0.163, "Hartree–Fock": 0.163, "MP2": 0.163, "CCSD(T)": 0.163, "ZBL": 0.193, "Kr–C": 0.177, "Molière": 0.178}, "formulas'_errors_in_%_of_r²SCAN's_area": {"ZBL": 18.4, "Kr–C": 8.6, "Molière": 8.8}, "nuclear_stopping": {"He on Au": {"energy_in_the_laboratory_eV": 3061, "eV_Å²": {"r²SCAN": 19.5, "ZBL": 23.1}}, "Au on He": {"energy_in_the_laboratory_eV": 150629, "eV_Å²": {"r²SCAN": 960.0, "ZBL": 1140.0}}}}]}, "electronic_states": {"about": "In r²SCAN. The screening is the energy as a share of the bare nuclei's repulsion. The spin is the excess of electrons with one spin over those with the other, or 2S. Where S² is well over S(S + 1), the determinant mixes several spin states, and its spin needn't be the true ground state's. Other methods' spins are given where their lowest configuration's differs. A dipole is positive if the second atom's end is. The next configuration's energy is over the lowest's, and is given only where one that was run lies within 1 eV. It has to differ in its numbers of σ, π, δ or φ electrons, or of doubly filled orbitals.", "values": [{"distance_Å": 0.1, "screening": 0.423, "electrons": "29 σ, 32 π, 16 δ, 4 φ", "spin": 1, "S²": 0.75, "highest_filled_level_eV": -2.98, "dipole_D": -0.33, "next_configuration_eV": 0.22, "starts_tried": 5}, {"distance_Å": 0.125, "screening": 0.36, "electrons": "29 σ, 32 π, 16 δ, 4 φ", "spin": 1, "S²": 0.75, "highest_filled_level_eV": -3.0, "dipole_D": -0.32, "next_configuration_eV": 0.26, "starts_tried": 6}, {"distance_Å": 0.15, "screening": 0.308, "electrons": "29 σ, 32 π, 16 δ, 4 φ", "spin": 1, "S²": 0.75, "highest_filled_level_eV": -3.02, "dipole_D": -0.33, "next_configuration_eV": 0.32, "starts_tried": 6}, {"distance_Å": 0.2, "screening": 0.227, "electrons": "29 σ, 32 π, 16 δ, 4 φ", "spin": 1, "S²": 0.75, "highest_filled_level_eV": -3.04, "dipole_D": -0.39, "next_configuration_eV": 0.38, "starts_tried": 6}, {"distance_Å": 0.25, "screening": 0.174, "electrons": "29 σ, 32 π, 16 δ, 4 φ", "spin": 1, "S²": 0.75, "highest_filled_level_eV": -3.06, "dipole_D": -0.47, "next_configuration_eV": 0.44, "starts_tried": 6}, {"distance_Å": 0.3, "screening": 0.138, "electrons": "29 σ, 32 π, 16 δ, 4 φ", "spin": 1, "S²": 0.75, "highest_filled_level_eV": -3.11, "dipole_D": -0.57, "next_configuration_eV": 0.56, "starts_tried": 6}, {"distance_Å": 0.35, "screening": 0.11, "electrons": "29 σ, 32 π, 16 δ, 4 φ", "spin": 1, "S²": 0.75, "highest_filled_level_eV": -3.18, "dipole_D": -0.61, "next_configuration_eV": 0.71, "starts_tried": 6}, {"distance_Å": 0.4, "screening": 0.0889, "electrons": "29 σ, 32 π, 16 δ, 4 φ", "spin": 1, "S²": 0.75, "highest_filled_level_eV": -3.24, "dipole_D": -0.59, "next_configuration_eV": 0.84, "starts_tried": 6}, {"distance_Å": 0.45, "screening": 0.0718, "electrons": "29 σ, 32 π, 16 δ, 4 φ", "spin": 1, "S²": 0.75, "highest_filled_level_eV": -3.3, "dipole_D": -0.55, "next_configuration_eV": 0.92, "starts_tried": 6}, {"distance_Å": 0.5, "screening": 0.0582, "electrons": "29 σ, 32 π, 16 δ, 4 φ", "spin": 1, "S²": 0.75, "highest_filled_level_eV": -3.34, "dipole_D": -0.51, "next_configuration_eV": 0.98, "starts_tried": 6}, {"distance_Å": 0.6, "screening": 0.0389, "electrons": "29 σ, 32 π, 16 δ, 4 φ", "spin": 1, "S²": 0.75, "highest_filled_level_eV": -3.42, "dipole_D": -0.57, "starts_tried": 6}, {"distance_Å": 0.7, "screening": 0.0265, "electrons": "29 σ, 32 π, 16 δ, 4 φ", "spin": 1, "S²": 0.75, "highest_filled_level_eV": -3.53, "dipole_D": -0.82, "starts_tried": 6}, {"distance_Å": 0.8, "screening": 0.0182, "electrons": "29 σ, 32 π, 16 δ, 4 φ", "spin": 1, "S²": 0.75, "highest_filled_level_eV": -3.68, "dipole_D": -1.22, "starts_tried": 6}, {"distance_Å": 0.9, "screening": 0.0125, "electrons": "29 σ, 32 π, 16 δ, 4 φ", "spin": 1, "S²": 0.75, "highest_filled_level_eV": -3.87, "dipole_D": -1.64, "starts_tried": 6}, {"distance_Å": 1.0, "screening": 0.00857, "electrons": "29 σ, 32 π, 16 δ, 4 φ", "spin": 1, "S²": 0.75, "highest_filled_level_eV": -4.11, "dipole_D": -1.96, "starts_tried": 6}, {"distance_Å": 1.1, "screening": 0.00583, "electrons": "29 σ, 32 π, 16 δ, 4 φ", "spin": 1, "S²": 0.75, "highest_filled_level_eV": -4.38, "dipole_D": -2.12, "starts_tried": 6}, {"distance_Å": 1.2, "screening": 0.00397, "electrons": "29 σ, 32 π, 16 δ, 4 φ", "spin": 1, "S²": 0.76, "highest_filled_level_eV": -4.67, "dipole_D": -2.15, "starts_tried": 6}, {"distance_Å": 1.3, "screening": 0.00273, "electrons": "29 σ, 32 π, 16 δ, 4 φ", "spin": 1, "S²": 0.76, "highest_filled_level_eV": -4.93, "dipole_D": -2.11, "starts_tried": 5}, {"distance_Å": 1.4, "screening": 0.00191, "electrons": "29 σ, 32 π, 16 δ, 4 φ", "spin": 1, "S²": 0.76, "highest_filled_level_eV": -5.15, "dipole_D": -2.02, "starts_tried": 5}, {"distance_Å": 1.5, "screening": 0.00137, "electrons": "29 σ, 32 π, 16 δ, 4 φ", "spin": 1, "S²": 0.75, "highest_filled_level_eV": -5.34, "dipole_D": -1.9, "starts_tried": 5}, {"distance_Å": 1.6, "screening": 0.00101, "electrons": "29 σ, 32 π, 16 δ, 4 φ", "spin": 1, "S²": 0.75, "highest_filled_level_eV": -5.49, "dipole_D": -1.76, "starts_tried": 8}, {"distance_Å": 1.8, "screening": 0.000596, "electrons": "29 σ, 32 π, 16 δ, 4 φ", "spin": 1, "S²": 0.75, "highest_filled_level_eV": -5.73, "dipole_D": -1.43, "starts_tried": 8}, {"distance_Å": 2.0, "screening": 0.000375, "electrons": "29 σ, 32 π, 16 δ, 4 φ", "spin": 1, "S²": 0.75, "highest_filled_level_eV": -5.89, "dipole_D": -1.09, "starts_tried": 8}, {"distance_Å": 2.2, "screening": 0.000237, "electrons": "29 σ, 32 π, 16 δ, 4 φ", "spin": 1, "S²": 0.75, "highest_filled_level_eV": -6.03, "dipole_D": -0.78, "starts_tried": 8}, {"distance_Å": 2.4, "screening": 0.000145, "electrons": "29 σ, 32 π, 16 δ, 4 φ", "spin": 1, "S²": 0.75, "highest_filled_level_eV": -6.13, "dipole_D": -0.54, "starts_tried": 8}, {"distance_Å": 2.6, "screening": 8.51e-05, "electrons": "29 σ, 32 π, 16 δ, 4 φ", "spin": 1, "S²": 0.75, "highest_filled_level_eV": -6.21, "dipole_D": -0.36, "starts_tried": 8}, {"distance_Å": 2.8, "screening": 4.73e-05, "electrons": "29 σ, 32 π, 16 δ, 4 φ", "spin": 1, "S²": 0.75, "highest_filled_level_eV": -6.26, "dipole_D": -0.23, "starts_tried": 8}]}, "convergence_with_the_basis": [{"distance_Å": 0.2, "r²SCAN_eV": {"double_zeta": 2588.8, "triple_zeta": 2583.7, "quadruple_zeta": 2583.0}, "triple_over_quadruple_in_%": 0.0}, {"distance_Å": 0.5, "r²SCAN_eV": {"double_zeta": 267.7, "triple_zeta": 265.0, "quadruple_zeta": 264.3}, "triple_over_quadruple_in_%": 0.3}, {"distance_Å": 0.9, "r²SCAN_eV": {"double_zeta": 32.34, "triple_zeta": 31.65, "quadruple_zeta": 31.57}, "triple_over_quadruple_in_%": 0.3}, {"distance_Å": 1.4, "r²SCAN_eV": {"double_zeta": 3.182, "triple_zeta": 3.096, "quadruple_zeta": 3.096}, "triple_over_quadruple_in_%": 0.0}], "against_VASP": {"about": "How close VASP's PAW files can come. These are other runs than those above: r²SCAN without spin and with Fermi smearing of 0.3 eV, for the pair and its atoms, so that both codes treat spin and occupations alike. The values are free energies. VASP had its PBE-made files, a cubic box of 11 Å and the stated cutoff. Its error is against PySCF with all electrons, and includes those of its frozen cores, its overlapping spheres, its cutoff and its box, and that of PySCF's basis. The box's reached 3.5% in tests with Cs, at 3 eV. VASP's error is given as a percentage only where the all-electron repulsion is over 3 eV. A null is a run that didn't converge or finish, as VASP's may not where its spheres overlap far.", "values": [{"distance_Å": 0.6, "all_electrons_eV": 147.7, "VASP_eV": {"He and Au at 400 eV": 124.2, "He_GW and Au_sv_GW at 900 eV": 170.0}, "error_in_%": {"He and Au at 400 eV": -15.9, "He_GW and Au_sv_GW at 900 eV": 15.1}}, {"distance_Å": 0.7, "all_electrons_eV": 86.28, "VASP_eV": {"He and Au at 400 eV": 77.72, "He_GW and Au_sv_GW at 900 eV": 99.07}, "error_in_%": {"He and Au at 400 eV": -9.9, "He_GW and Au_sv_GW at 900 eV": 14.8}}, {"distance_Å": 0.8, "all_electrons_eV": 52.0, "VASP_eV": {"He and Au at 400 eV": 48.14, "He_GW and Au_sv_GW at 900 eV": 58.72}, "error_in_%": {"He and Au at 400 eV": -7.4, "He_GW and Au_sv_GW at 900 eV": 12.9}}, {"distance_Å": 0.9, "all_electrons_eV": 31.9, "VASP_eV": {"He and Au at 400 eV": 29.54, "He_GW and Au_sv_GW at 900 eV": 35.14}, "error_in_%": {"He and Au at 400 eV": -7.4, "He_GW and Au_sv_GW at 900 eV": 10.1}}, {"distance_Å": 1.0, "all_electrons_eV": 19.78, "VASP_eV": {"He and Au at 400 eV": 18.2, "He_GW and Au_sv_GW at 900 eV": 21.19}, "error_in_%": {"He and Au at 400 eV": -8.0, "He_GW and Au_sv_GW at 900 eV": 7.1}}, {"distance_Å": 1.1, "all_electrons_eV": 12.38, "VASP_eV": {"He and Au at 400 eV": 11.49, "He_GW and Au_sv_GW at 900 eV": 12.94}, "error_in_%": {"He and Au at 400 eV": -7.2, "He_GW and Au_sv_GW at 900 eV": 4.5}}, {"distance_Å": 1.2, "all_electrons_eV": 7.847, "VASP_eV": {"He and Au at 400 eV": 7.5, "He_GW and Au_sv_GW at 900 eV": 8.074}, "error_in_%": {"He and Au at 400 eV": -4.4, "He_GW and Au_sv_GW at 900 eV": 2.9}}, {"distance_Å": 1.3, "all_electrons_eV": 5.069, "VASP_eV": {"He and Au at 400 eV": 5.026, "He_GW and Au_sv_GW at 900 eV": 5.186}, "error_in_%": {"He and Au at 400 eV": -0.8, "He_GW and Au_sv_GW at 900 eV": 2.3}}, {"distance_Å": 1.4, "all_electrons_eV": 3.356, "VASP_eV": {"He and Au at 400 eV": 3.41, "He_GW and Au_sv_GW at 900 eV": 3.433}, "error_in_%": {"He and Au at 400 eV": 1.6, "He_GW and Au_sv_GW at 900 eV": 2.3}}, {"distance_Å": 1.5, "all_electrons_eV": 2.286, "VASP_eV": {"He and Au at 400 eV": 2.336, "He_GW and Au_sv_GW at 900 eV": 2.339}}, {"distance_Å": 1.6, "all_electrons_eV": 1.603, "VASP_eV": {"He and Au at 400 eV": 1.63, "He_GW and Au_sv_GW at 900 eV": 1.637}}, {"distance_Å": 1.8, "all_electrons_eV": 0.847, "VASP_eV": {"He and Au at 400 eV": 0.86, "He_GW and Au_sv_GW at 900 eV": 0.861}}]}, "run_times": ["a free atom's levels in PySCF, in r²SCAN and then Hartree–Fock, to choose its frozen core, 2 runs (1 atoms): 2 to 28 s each on 16 vCPUs (AMD EPYC).", "all-electron runs of a free atom in PySCF: a search of its configurations in r²SCAN, and then LDA, PBE0, ωB97M-V, Hartree–Fock, MP2 and CCSD(T), 2 runs (1 atoms): 6 to 83 s each on 16 vCPUs (AMD EPYC).", "all-electron runs of the pair at each distance in PySCF: a search of its configurations in r²SCAN, and then LDA, PBE0, ωB97M-V, Hartree–Fock, MP2 and CCSD(T) (2 atoms): 923 s on 32 vCPUs (AMD EPYC).", "a search of the pair's configurations, in all-electron Hartree–Fock in PySCF (2 atoms): 472 s on 16 vCPUs (AMD EPYC).", "all-electron runs of a free atom in PySCF, from each high-spin filling of its s and d orbitals: r²SCAN, LDA, PBE0, ωB97M-V, Hartree–Fock, MP2 and CCSD(T) (1 atoms): 163 s on 16 vCPUs (AMD EPYC).", "all-electron r²SCAN single points without spin in PySCF, of the pair and its atoms (2 atoms): 87 s on 16 vCPUs (Intel Xeon)."]}